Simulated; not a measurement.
{"material": "Au(001) on Ta₂Si(101) (CuAl₂ structure)", "family": "metal films on silicides and a germanide", "design": {"metal": "Au(001)", "substrate": "Ta2Si(101)"}, "interface": "Au(001) on Ta₂Si(101) (CuAl₂ structure)", "metal_structure": "fcc", "model": "A clean film on a clean face, at 0 K. It is strained to a common cell with at least six of its atoms to a layer, and never to a smaller one or a multiple of that, even where the two lattices match, so it usually meets the face at many different sites. The work of adhesion is the work to part them, or twice the metal's surface energy if that is less. The contact angle follows from it by the Young–Dupré equation.", "method": "r²SCAN+rVV10 with PAW at 450 eV, in the DFT code. The learned potential PET-MAD searched for the face's reconstruction and the film's placing, and DFT relaxed the lowest that it found, with the ceramic's lower half held and the film's outer layers rigid. There is no dipole correction. Each material's crystal and surface energy, and an insulator's band edges, were calculated once beforehand, and aren't among this design's timed runs.", "check_against_measurements": {"summary": "No measurement of wetting was found for these crystals, so the values are unchecked. On insulating oxides and halides, the same method's changes were 0.73 J/m² off, against 0.84 for predicting none.", "properties": {}}, "caution": "Some of these results are doubtful; see the notes after them.", "work_of_adhesion_J_per_m2": 2.79, "work_to_part_J_per_m2": 3.44, "work_to_part_before_sides_relax_J_per_m2": 4.24, "work_to_part_by_PET_MAD_J_per_m2": 2.91, "given_back_as_sides_relax_J_per_m2": {"film": 0.58, "ceramic": 0.22}, "contact_angle_degrees": 0, "metal_surface_energy_J_per_m2": 1.39, "ceramic_surface_energy_mean_of_both_faces_J_per_m2": 3.06, "first_layer_above_highest_ceramic_atom_angstrom": 1.67, "first_layer_to_nearest_ceramic_atom": {"Au–Ta": {"least_angstrom": 2.64, "mean_angstrom": 2.81, "film_atoms": 12, "film_atoms_near_the_least": 12, "near_means_within_angstrom": 0.35}, "Au–Si": {"least_angstrom": 2.37, "mean_angstrom": 2.72, "film_atoms": 12, "film_atoms_near_the_least": 7, "near_means_within_angstrom": 0.35}}, "in_the_top_angstrom_of_a_cell_of_the_bare_face": "1 Si and 2 Ta", "area_angstrom2": 97.9, "film_principal_strains": [0.0004, -0.03], "angle_as_laid_between_film_shortest_in_plane_bond_and_face_shortest_repeat_degrees": 8.2, "k_mesh": [3, 2, 1], "crystals": ["Ta₂Si is indexed in I4/mcm, with a = 6.153 Å, c = 5.041 Å, as DFT relaxed it. It started from the Materials Project's entry mp-2783, which PET-MAD relaxed first."], "structure_relaxed_by_PET_MAD": {"cell_angstrom": [[-6.291, 4.867, 0.0], [-7.53, -9.734, 0.0], [0.0, 0.0, 29.712]], "elements": ["Ta", "Ta", "Ta", "Ta", "Si", "Si", "Si", "Si", "Ta", "Ta", "Ta", "Ta", "Ta", "Ta", "Ta", "Ta", "Si", "Si", "Si", "Si", "Ta", "Ta", "Ta", "Ta", "Ta", "Ta", "Ta", "Ta", "Si", "Si", "Si", "Si", "Ta", "Ta", "Ta", "Ta", "Ta", "Ta", "Ta", "Ta", "Si", "Si", "Si", "Si", "Ta", "Ta", "Ta", "Ta", "Ta", "Ta", "Ta", "Ta", "Si", "Si", "Si", "Si", "Ta", "Ta", "Ta", "Ta", "Ta", "Ta", "Ta", "Ta", "Si", "Si", "Si", "Si", "Ta", "Ta", "Ta", "Ta", "Au", "Au", "Au", "Au", "Au", "Au", "Au", "Au", "Au", "Au", "Au", "Au", "Au", "Au", "Au", "Au", "Au", "Au", "Au", "Au", "Au", "Au", "Au", "Au", "Au", "Au", "Au", "Au", "Au", "Au", "Au", "Au", "Au", "Au", "Au", "Au", "Au", "Au", "Au", "Au", "Au", "Au", "Au", "Au", "Au", "Au", "Au", "Au"], "positions_angstrom": [[-9.538, -1.682, 5.583], [-4.51, -1.682, 5.583], [-5.773, 3.185, 5.583], [-8.275, -6.549, 5.583], [-6.971, -2.41, 5.5], [-1.943, -2.41, 5.5], [-3.206, 2.457, 5.5], [-5.708, -7.277, 5.5], [-5.642, -4.656, 6.112], [-6.906, 0.211, 6.112], [-1.877, 0.211, 6.112], [-10.67, -4.656, 6.112], [-8.235, -4.028, 7.254], [-3.206, -4.028, 7.254], [-4.47, 0.839, 7.254], [-6.971, -8.894, 7.254], [-8.155, -1.423, 7.668], [-3.127, -1.423, 7.668], [-11.92, -6.29, 7.668], [-6.892, -6.29, 7.668], [-5.668, -2.113, 7.96], [-6.931, 2.754, 7.96], [-9.432, -6.98, 7.96], [-10.696, -2.113, 7.96], [-5.676, -4.627, 9.278], [-6.939, 0.24, 9.278], [-1.911, 0.24, 9.278], [-10.704, -4.627, 9.278], [-9.458, -0.462, 9.57], [-4.43, -0.462, 9.57], [-13.223, -5.329, 9.57], [-8.195, -5.329, 9.57], [-8.165, -2.733, 9.935], [-3.137, -2.733, 9.935], [-4.4, 2.134, 9.935], [-6.902, -7.6, 9.935], [-5.731, -2.119, 11.2], [-6.995, 2.739, 11.183], [-9.498, -6.98, 11.166], [-10.751, -2.115, 11.178], [-4.395, -4.363, 11.561], [-5.676, 0.484, 11.572], [-8.177, -9.247, 11.548], [-9.419, -4.368, 11.547], [-8.191, -0.236, 11.914], [-3.169, -0.236, 11.9], [-11.943, -5.088, 11.89], [-6.907, -5.069, 11.904], [-8.158, -2.725, 13.206], [-3.135, -2.708, 13.187], [-4.413, 2.148, 13.14], [-6.892, -7.575, 13.112], [-5.647, -3.428, 13.514], [-6.943, 1.434, 13.507], [-1.922, 1.442, 13.454], [-10.662, -3.424, 13.46], [-5.594, -0.827, 13.854], [-6.883, 4.056, 13.814], [-9.351, -5.689, 13.788], [-10.554, -0.8, 13.804], [-8.15, -0.148, 15.224], [-3.132, -0.12, 15.163], [-11.998, -5.039, 15.004], [-6.888, -5.09, 15.091], [-6.939, -2.529, 15.548], [-8.122, 2.427, 15.532], [-10.61, -7.178, 15.485], [-11.869, -2.514, 15.358], [-4.297, -3.193, 15.726], [-5.539, 1.808, 15.663], [-8.121, -7.91, 15.61], [-9.403, -3.592, 15.801], [-8.099, -1.893, 17.708], [-12.346, 0.922, 17.738], [-10.614, -1.007, 16.73], [-11.536, -5.935, 17.644], [-14.621, -0.875, 17.402], [-12.501, -3.162, 17.641], [-14.261, -5.561, 16.821], [-13.78, -8.303, 18.196], [-16.289, -3.514, 17.652], [-16.918, -6.249, 17.834], [-9.023, 0.771, 18.013], [-11.836, 4.085, 16.738], [-7.435, -0.528, 20.058], [-10.797, 1.855, 19.966], [-10.297, -1.11, 19.895], [-9.947, -3.764, 18.795], [-13.697, 1.446, 20.068], [-13.082, -1.352, 19.855], [-12.69, -4.188, 20.091], [-12.4, -6.969, 20.099], [-15.899, -1.605, 19.91], [-15.548, -4.525, 20.034], [-15.435, -7.321, 20.108], [-18.411, -5.0, 19.919], [-8.752, -2.14, 22.162], [-11.898, 0.293, 22.162], [-11.58, -2.546, 22.162], [-11.262, -5.385, 22.162], [-14.726, -0.113, 22.162], [-14.408, -2.952, 22.162], [-14.09, -5.791, 22.162], [-13.772, -8.63, 22.162], [-17.236, -3.357, 22.162], [-16.918, -6.196, 22.162], [-9.07, 0.698, 22.162], [-12.216, 3.132, 22.162], [-7.497, -0.518, 24.212], [-10.643, 1.915, 24.212], [-10.325, -0.924, 24.212], [-10.007, -3.763, 24.212], [-13.471, 1.51, 24.212], [-13.153, -1.329, 24.212], [-12.835, -4.168, 24.212], [-12.517, -7.007, 24.212], [-15.981, -1.735, 24.212], [-15.663, -4.574, 24.212], [-15.345, -7.413, 24.212], [-18.491, -4.979, 24.212]]}, "structure_relaxed_by_DFT": {"cell_angstrom": [[-6.291, 4.867, 0.0], [-7.53, -9.734, 0.0], [0.0, 0.0, 29.712]], "elements": ["Ta", "Ta", "Ta", "Ta", "Si", "Si", "Si", "Si", "Ta", "Ta", "Ta", "Ta", "Ta", "Ta", "Ta", "Ta", "Si", "Si", "Si", "Si", "Ta", "Ta", "Ta", "Ta", "Ta", "Ta", "Ta", "Ta", "Si", "Si", "Si", "Si", "Ta", "Ta", "Ta", "Ta", "Ta", "Ta", "Ta", "Ta", "Si", "Si", "Si", "Si", "Ta", "Ta", "Ta", "Ta", "Ta", "Ta", "Ta", "Ta", "Si", "Si", "Si", "Si", "Ta", "Ta", "Ta", "Ta", "Ta", "Ta", "Ta", "Ta", "Si", "Si", "Si", "Si", "Ta", "Ta", "Ta", "Ta", "Au", "Au", "Au", "Au", "Au", "Au", "Au", "Au", "Au", "Au", "Au", "Au", "Au", "Au", "Au", "Au", "Au", "Au", "Au", "Au", "Au", "Au", "Au", "Au", "Au", "Au", "Au", "Au", "Au", "Au", "Au", "Au", "Au", "Au", "Au", "Au", "Au", "Au", "Au", "Au", "Au", "Au", "Au", "Au", "Au", "Au", "Au", "Au"], "positions_angstrom": [[-9.538, -1.682, 5.583], [-4.51, -1.682, 5.583], [-5.773, 3.185, 5.583], [-8.275, -6.549, 5.583], [-6.971, -2.41, 5.5], [-1.943, -2.41, 5.5], [-3.206, 2.457, 5.5], [-5.708, -7.277, 5.5], [-5.642, -4.656, 6.112], [-6.906, 0.211, 6.112], [-1.877, 0.211, 6.112], [-10.67, -4.656, 6.112], [-8.235, -4.028, 7.254], [-3.206, -4.028, 7.254], [-4.47, 0.839, 7.254], [-6.971, -8.894, 7.254], [-8.155, -1.423, 7.668], [-3.127, -1.423, 7.668], [-11.92, -6.29, 7.668], [-6.892, -6.29, 7.668], [-5.668, -2.113, 7.96], [-6.931, 2.754, 7.96], [-9.432, -6.98, 7.96], [-10.696, -2.113, 7.96], [-5.676, -4.627, 9.278], [-6.939, 0.24, 9.278], [-1.911, 0.24, 9.278], [-10.704, -4.627, 9.278], [-9.458, -0.462, 9.57], [-4.43, -0.462, 9.57], [-13.223, -5.329, 9.57], [-8.195, -5.329, 9.57], [-8.165, -2.733, 9.935], [-3.137, -2.733, 9.935], [-4.4, 2.134, 9.935], [-6.902, -7.6, 9.935], [-5.709, -2.109, 11.21], [-6.97, 2.751, 11.198], [-9.468, -6.98, 11.186], [-10.727, -2.104, 11.217], [-4.405, -4.351, 11.56], [-5.684, 0.49, 11.563], [-8.182, -9.246, 11.552], [-9.433, -4.361, 11.542], [-8.199, -0.211, 11.882], [-3.175, -0.212, 11.875], [-11.951, -5.067, 11.868], [-6.92, -5.049, 11.884], [-8.201, -2.737, 13.212], [-3.168, -2.717, 13.223], [-4.44, 2.14, 13.154], [-6.934, -7.594, 13.148], [-5.696, -3.411, 13.512], [-6.976, 1.454, 13.499], [-1.952, 1.455, 13.471], [-10.701, -3.41, 13.493], [-5.669, -0.816, 13.835], [-6.947, 4.059, 13.822], [-9.406, -5.678, 13.766], [-10.63, -0.784, 13.804], [-8.194, -0.127, 15.181], [-3.186, -0.108, 15.123], [-12.057, -5.027, 15.012], [-6.934, -5.07, 15.08], [-6.992, -2.526, 15.549], [-8.179, 2.443, 15.592], [-10.675, -7.16, 15.488], [-11.902, -2.493, 15.392], [-4.352, -3.248, 15.706], [-5.599, 1.779, 15.656], [-8.174, -7.894, 15.647], [-9.431, -3.644, 15.818], [-8.112, -1.928, 17.697], [-12.384, 0.867, 17.708], [-10.619, -1.028, 16.745], [-11.587, -5.891, 17.638], [-14.693, -0.881, 17.418], [-12.555, -3.157, 17.619], [-14.307, -5.56, 16.824], [-13.742, -8.386, 18.192], [-16.438, -3.506, 17.598], [-16.953, -6.241, 17.79], [-8.939, 0.76, 17.915], [-11.881, 4.052, 16.691], [-7.445, -0.524, 20.0], [-10.772, 1.816, 19.851], [-10.307, -1.12, 19.802], [-9.989, -3.77, 18.812], [-13.677, 1.452, 20.003], [-13.085, -1.352, 19.776], [-12.723, -4.201, 20.024], [-12.418, -6.987, 20.03], [-15.914, -1.626, 19.849], [-15.535, -4.524, 19.905], [-15.436, -7.315, 20.011], [-18.4, -5.04, 19.882], [-8.753, -2.147, 22.02], [-11.898, 0.286, 22.02], [-11.58, -2.553, 22.02], [-11.263, -5.392, 22.02], [-14.726, -0.119, 22.02], [-14.408, -2.958, 22.02], [-14.09, -5.797, 22.02], [-13.772, -8.636, 22.02], [-17.236, -3.364, 22.02], [-16.918, -6.203, 22.02], [-9.071, 0.692, 22.02], [-12.216, 3.125, 22.02], [-7.498, -0.525, 24.07], [-10.644, 1.909, 24.07], [-10.326, -0.93, 24.07], [-10.008, -3.769, 24.07], [-13.471, 1.503, 24.07], [-13.153, -1.336, 24.07], [-12.835, -4.175, 24.07], [-12.518, -7.014, 24.07], [-15.981, -1.742, 24.07], [-15.663, -4.58, 24.07], [-15.345, -7.42, 24.07], [-18.491, -4.986, 24.07]]}, "work_of_adhesion_is_capped": "The calculated work to part is larger than the metal's own work of cohesion, so the work of adhesion is the latter. The work to part is the interface's, and a margin of under about 0.1 J/m² doesn't settle which would break first.", "notes_on_the_results": {"warnings": ["The first layer's atoms have moved sideways against one another by 0.9 Å in rms, so that layer has turned or rearranged under the rest of the film, and the results are for that structure. In PET-MAD this placing takes 2.91 J/m² to part, against a median of 2.91 for all 16.", "In every placing that PET-MAD tried, some atom left its layer, so this interface is not abrupt."]}, "run_times": ["search of a film's placings with PET-MAD (120 atoms): 222 s on 16 vCPUs (AMD EPYC).", "r²SCAN+rVV10 relaxation of a slab, 6 runs (48 to 120 atoms): 63 to 1,168 s each on 16 vCPUs (AMD EPYC, Intel Xeon)."]}